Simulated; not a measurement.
{"material": "amorphous SrZrO₃ on GaN", "family": "amorphous insulators on GaN and silicon carbide", "design": {"channel": "GaN", "host": "Sr", "guest": "Zr", "share": 0.5, "nitrogen": 0}, "what": "one periodic stack of amorphous SrZrO₃ and GaN(0001), with two interfaces", "formula": "Ga120Sr21Zr21H18N120O72", "method": "Quenched from the melt with the learned potential PET-MAD, and partly relaxed in r²SCAN with the channel's inner planes held. The barriers use this stack's line-up, HSE06 edges for the channel, and dielectric-dependent PBE0 edges for the vibrating glass. The channel is two mirrored halves, whose backs are capped with hydrogen and face each other across a gap.", "check_against_measurements": {"summary": "Barriers for holes were compared with 18 photoemission values from three groups, mostly of simple oxides on GaN. A change of insulator within one group's values was 0.63 eV off, against 1.03 eV for predicting no change, but among the metal oxides alone it was hardly better than predicting no change. Barriers for electrons failed the same check (1.6 eV off, no better than no change), and oxynitrides, the interface's own dipole and the other properties are unchecked.", "properties": {"barrier for holes": {"bar": "missed, with an error in a change of 0.63 eV, where 0.5 was allowed and predicting no change gives 1.03", "least_change_taken_as_resolved": "0.65 eV"}}, "failed": {"barrier for electrons": "an error in a change of 1.63 eV, against a bar of 0.50 and 1.60 for predicting no change"}}, "known_limit": "Against 12 measured cases on GaN and SiC, ten of this method's conduction edges were within about 0.8 eV, as often high as low. MgO's was about 3 eV too low, and that of an oxide of Al and Ti 1.5 eV too high. So a change in the barrier for electrons between insulators was no better than predicting none.", "caveats": ["By our own rule, a cell is partly crystallised if its cations' strongest Bragg peak is over half a perfect crystal's. Glassy ones have 0.15 to 0.4 of it, and some lie between.", "The hybrid's gaps of these glasses can miss those of real films by about 2 eV either way. Silica's is 9.9 eV against a measured 8.9 (Afanas'ev and Stesmans, 2000), and MgO's barriers on GaN are 2.3 eV for holes and 0.1 for electrons, against a measured 1.2 and 2.8 (Supardan and colleagues, 2019)."], "against_photoemission": "This very pair wasn't compared. In the check's ZrO₂ on GaN, the insulator's conduction edge over the channel's valence edge is 0.32 eV below one group's measured value, and the barrier for holes is 0.75 eV above one group's measured value. This design may miss by another amount.", "quench_ps": 13.8, "partly_crystallised": false, "strongest_bragg_peak_of_the_cations": 0.257, "barriers_ev": {"electrons": 1.946, "holes": 0.504}, "r2scan_gap_at_one_k_point_ev": 1.289, "largest_force_left_ev_angstrom": 0.056, "structure_from_learned_potential": {"lattice_angstrom": [[9.567, 5.524, 0.0], [-9.567, 5.524, 0.0], [0.0, 0.0, 48.991]], "sites_fractional": [["Ga", 0.9917, 0.4896, 0.5762], ["Ga", 0.165, 0.8315, 0.5613], ["Ga", 0.0073, 0.0034, 0.5742], ["Ga", 0.1608, 0.3286, 0.5781], ["Ga", 0.3344, 0.67, 0.5739], ["Ga", 0.329, 0.1709, 0.5737], ["Ga", 0.5008, 0.4996, 0.5635], ["Ga", 0.6651, 0.8322, 0.5736], ["Ga", 0.4973, 0.0073, 0.5718], ["Ga", 0.6668, 0.3391, 0.5734], ["Ga", 0.8435, 0.67, 0.5724], ["Ga", 0.8176, 0.1511, 0.5742], ["N", 0.1624, 0.6601, 0.5604], ["N", 0.3298, 0.0043, 0.5583], ["N", 0.1657, 0.1722, 0.5598], ["N", 0.3303, 0.4995, 0.5612], ["N", 0.4997, 0.8375, 0.56], ["N", 0.4984, 0.3313, 0.5584], ["N", 0.6718, 0.6672, 0.5596], ["N", 0.8347, 0.9932, 0.5601], ["N", 0.6629, 0.1715, 0.5594], ["N", 0.8357, 0.5008, 0.5594], ["N", 0.0007, 0.8374, 0.5574], ["N", 0.9934, 0.3243, 0.5622], ["Ga", 0.1654, 0.6616, 0.5191], ["Ga", 0.3361, 0.0039, 0.5183], ["Ga", 0.1662, 0.1678, 0.5205], ["Ga", 0.3293, 0.4986, 0.5197], ["Ga", 0.5005, 0.8342, 0.5201], ["Ga", 0.5003, 0.3305, 0.5186], ["Ga", 0.6699, 0.6695, 0.519], ["Ga", 0.8342, 0.9998, 0.5204], ["Ga", 0.6675, 0.168, 0.5198], ["Ga", 0.8341, 0.4996, 0.5201], ["Ga", 0.9971, 0.8346, 0.518], ["Ga", 0.999, 0.3312, 0.5216], ["N", 0.0, 0.5, 0.5066], ["N", 0.1667, 0.8333, 0.5066], ["N", 0.0, 0.0, 0.5066], ["N", 0.1667, 0.3333, 0.5066], ["N", 0.3333, 0.6667, 0.5066], ["N", 0.3333, 0.1667, 0.5066], ["N", 0.5, 0.5, 0.5066], ["N", 0.6667, 0.8333, 0.5066], ["N", 0.5, 0.0, 0.5066], ["N", 0.6667, 0.3333, 0.5066], ["N", 0.8333, 0.6667, 0.5066], ["N", 0.8333, 0.1667, 0.5066], ["Ga", 0.0, 0.5, 0.4667], ["Ga", 0.1667, 0.8333, 0.4667], ["Ga", 0.0, 0.0, 0.4667], ["Ga", 0.1667, 0.3333, 0.4667], ["Ga", 0.3333, 0.6667, 0.4667], ["Ga", 0.3333, 0.1667, 0.4667], ["Ga", 0.5, 0.5, 0.4667], ["Ga", 0.6667, 0.8333, 0.4667], ["Ga", 0.5, 0.0, 0.4667], ["Ga", 0.6667, 0.3333, 0.4667], ["Ga", 0.8333, 0.6667, 0.4667], ["Ga", 0.8333, 0.1667, 0.4667], ["N", 0.1667, 0.6667, 0.4536], ["N", 0.3333, 1.0, 0.4536], ["N", 0.1667, 0.1667, 0.4536], ["N", 0.3333, 0.5, 0.4536], ["N", 0.5, 0.8333, 0.4536], ["N", 0.5, 0.3333, 0.4536], ["N", 0.6667, 0.6667, 0.4536], ["N", 0.8333, 1.0, 0.4536], ["N", 0.6667, 0.1667, 0.4536], ["N", 0.8333, 0.5, 0.4536], ["N", 0.0, 0.8333, 0.4536], ["N", 1.0, 0.3333, 0.4536], ["Ga", 0.1667, 0.6667, 0.4137], ["Ga", 0.3333, 1.0, 0.4137], ["Ga", 0.1667, 0.1667, 0.4137], ["Ga", 0.3333, 0.5, 0.4137], ["Ga", 0.5, 0.8333, 0.4137], ["Ga", 0.5, 0.3333, 0.4137], ["Ga", 0.6667, 0.6667, 0.4137], ["Ga", 0.8333, 1.0, 0.4137], ["Ga", 0.6667, 0.1667, 0.4137], ["Ga", 0.8333, 0.5, 0.4137], ["Ga", 0.0, 0.8333, 0.4137], ["Ga", 1.0, 0.3333, 0.4137], ["N", 0.0, 0.5, 0.4006], ["N", 0.1667, 0.8333, 0.4006], ["N", 0.0, 0.0, 0.4006], ["N", 0.1667, 0.3333, 0.4006], ["N", 0.3333, 0.6667, 0.4006], ["N", 0.3333, 0.1667, 0.4006], ["N", 0.5, 0.5, 0.4006], ["N", 0.6667, 0.8333, 0.4006], ["N", 0.5, 0.0, 0.4006], ["N", 0.6667, 0.3333, 0.4006], ["N", 0.8333, 0.6667, 0.4006], ["N", 0.8333, 0.1667, 0.4006], ["Ga", 0.0, 0.5, 0.3607], ["Ga", 0.1667, 0.8333, 0.3607], ["Ga", 0.0, 0.0, 0.3607], ["Ga", 0.1667, 0.3333, 0.3607], ["Ga", 0.3333, 0.6667, 0.3607], ["Ga", 0.3333, 0.1667, 0.3607], ["Ga", 0.5, 0.5, 0.3607], ["Ga", 0.6667, 0.8333, 0.3607], ["Ga", 0.5, 0.0, 0.3607], ["Ga", 0.6667, 0.3333, 0.3607], ["Ga", 0.8333, 0.6667, 0.3607], ["Ga", 0.8333, 0.1667, 0.3607], ["N", 0.1667, 0.6667, 0.3476], ["N", 0.3333, 1.0, 0.3476], ["N", 0.1667, 0.1667, 0.3476], ["N", 0.3333, 0.5, 0.3476], ["N", 0.5, 0.8333, 0.3476], ["N", 0.5, 0.3333, 0.3476], ["N", 0.6667, 0.6667, 0.3476], ["N", 0.8333, 1.0, 0.3476], ["N", 0.6667, 0.1667, 0.3476], ["N", 0.8333, 0.5, 0.3476], ["N", 0.0, 0.8333, 0.3476], ["N", 1.0, 0.3333, 0.3476], ["H", 0.3333, 1.0, 0.3268], ["H", 0.1667, 0.1667, 0.3268], ["H", 0.3333, 0.5, 0.3268], ["H", 0.5, 0.8333, 0.3268], ["H", 0.6667, 0.6667, 0.3268], ["H", 0.6667, 0.1667, 0.3268], ["H", 0.8333, 0.5, 0.3268], ["H", 0.0, 0.8333, 0.3268], ["H", 1.0, 0.3333, 0.3268], ["Ga", 0.008, 0.5089, 0.0016], ["Ga", 0.1682, 0.8389, 0.0016], ["Ga", 0.0008, 0.0038, 0.9997], ["Ga", 0.1733, 0.3467, 0.9963], ["Ga", 0.3443, 0.6713, 0.0007], ["Ga", 0.3385, 0.1702, 0.9989], ["Ga", 0.5052, 0.498, 0.0025], ["Ga", 0.6687, 0.8302, 0.0002], ["Ga", 0.5007, 0.0015, 0.9981], ["Ga", 0.6729, 0.3348, 0.0027], ["Ga", 0.8356, 0.6671, 0.0004], ["Ga", 0.8383, 0.1731, 0.9983], ["N", 0.1762, 0.6739, 0.0129], ["N", 0.3372, 0.0042, 0.013], ["N", 0.1707, 0.1742, 0.0105], ["N", 0.339, 0.5027, 0.0133], ["N", 0.5059, 0.8392, 0.0129], ["N", 0.5036, 0.3314, 0.0141], ["N", 0.6701, 0.6663, 0.0141], ["N", 0.8336, 0.0038, 0.0119], ["N", 0.6691, 0.1646, 0.0125], ["N", 0.8393, 0.5035, 0.0141], ["N", 0.0007, 0.8373, 0.0138], ["N", 0.0039, 0.3378, 0.0123], ["Ga", 0.1683, 0.6679, 0.0532], ["Ga", 0.3347, 0.0012, 0.0528], ["Ga", 0.1676, 0.1683, 0.0517], ["Ga", 0.3331, 0.4996, 0.053], ["Ga", 0.501, 0.8347, 0.0528], ["Ga", 0.4999, 0.3324, 0.0536], ["Ga", 0.6674, 0.6669, 0.0535], ["Ga", 0.8333, 0.0008, 0.0524], ["Ga", 0.667, 0.1652, 0.0527], ["Ga", 0.8343, 0.501, 0.0536], ["Ga", 0.9998, 0.834, 0.0532], ["Ga", 0.0006, 0.3332, 0.0525], ["N", 0.0, 0.5, 0.0661], ["N", 0.1667, 0.8333, 0.0661], ["N", 0.0, 0.0, 0.0661], ["N", 0.1667, 0.3333, 0.0661], ["N", 0.3333, 0.6667, 0.0661], ["N", 0.3333, 0.1667, 0.0661], ["N", 0.5, 0.5, 0.0661], ["N", 0.6667, 0.8333, 0.0661], ["N", 0.5, 0.0, 0.0661], ["N", 0.6667, 0.3333, 0.0661], ["N", 0.8333, 0.6667, 0.0661], ["N", 0.8333, 0.1667, 0.0661], ["Ga", 0.0, 0.5, 0.106], ["Ga", 0.1667, 0.8333, 0.106], ["Ga", 0.0, 0.0, 0.106], ["Ga", 0.1667, 0.3333, 0.106], ["Ga", 0.3333, 0.6667, 0.106], ["Ga", 0.3333, 0.1667, 0.106], ["Ga", 0.5, 0.5, 0.106], ["Ga", 0.6667, 0.8333, 0.106], ["Ga", 0.5, 0.0, 0.106], ["Ga", 0.6667, 0.3333, 0.106], ["Ga", 0.8333, 0.6667, 0.106], ["Ga", 0.8333, 0.1667, 0.106], ["N", 0.1667, 0.6667, 0.1191], ["N", 0.3333, 1.0, 0.1191], ["N", 0.1667, 0.1667, 0.1191], ["N", 0.3333, 0.5, 0.1191], ["N", 0.5, 0.8333, 0.1191], ["N", 0.5, 0.3333, 0.1191], ["N", 0.6667, 0.6667, 0.1191], ["N", 0.8333, 1.0, 0.1191], ["N", 0.6667, 0.1667, 0.1191], ["N", 0.8333, 0.5, 0.1191], ["N", 0.0, 0.8333, 0.1191], ["N", 1.0, 0.3333, 0.1191], ["Ga", 0.1667, 0.6667, 0.159], ["Ga", 0.3333, 1.0, 0.159], ["Ga", 0.1667, 0.1667, 0.159], ["Ga", 0.3333, 0.5, 0.159], ["Ga", 0.5, 0.8333, 0.159], ["Ga", 0.5, 0.3333, 0.159], ["Ga", 0.6667, 0.6667, 0.159], ["Ga", 0.8333, 1.0, 0.159], ["Ga", 0.6667, 0.1667, 0.159], ["Ga", 0.8333, 0.5, 0.159], ["Ga", 0.0, 0.8333, 0.159], ["Ga", 1.0, 0.3333, 0.159], ["N", 0.0, 0.5, 0.1721], ["N", 0.1667, 0.8333, 0.1721], ["N", 0.0, 0.0, 0.1721], ["N", 0.1667, 0.3333, 0.1721], ["N", 0.3333, 0.6667, 0.1721], ["N", 0.3333, 0.1667, 0.1721], ["N", 0.5, 0.5, 0.1721], ["N", 0.6667, 0.8333, 0.1721], ["N", 0.5, 0.0, 0.1721], ["N", 0.6667, 0.3333, 0.1721], ["N", 0.8333, 0.6667, 0.1721], ["N", 0.8333, 0.1667, 0.1721], ["Ga", 0.0, 0.5, 0.2121], ["Ga", 0.1667, 0.8333, 0.2121], ["Ga", 0.0, 0.0, 0.2121], ["Ga", 0.1667, 0.3333, 0.2121], ["Ga", 0.3333, 0.6667, 0.2121], ["Ga", 0.3333, 0.1667, 0.2121], ["Ga", 0.5, 0.5, 0.2121], ["Ga", 0.6667, 0.8333, 0.2121], ["Ga", 0.5, 0.0, 0.2121], ["Ga", 0.6667, 0.3333, 0.2121], ["Ga", 0.8333, 0.6667, 0.2121], ["Ga", 0.8333, 0.1667, 0.2121], ["N", 0.1667, 0.6667, 0.2251], ["N", 0.3333, 1.0, 0.2251], ["N", 0.1667, 0.1667, 0.2251], ["N", 0.3333, 0.5, 0.2251], ["N", 0.5, 0.8333, 0.2251], ["N", 0.5, 0.3333, 0.2251], ["N", 0.6667, 0.6667, 0.2251], ["N", 0.8333, 1.0, 0.2251], ["N", 0.6667, 0.1667, 0.2251], ["N", 0.8333, 0.5, 0.2251], ["N", 0.0, 0.8333, 0.2251], ["N", 1.0, 0.3333, 0.2251], ["H", 0.3333, 1.0, 0.2459], ["H", 0.1667, 0.1667, 0.2459], ["H", 0.3333, 0.5, 0.2459], ["H", 0.5, 0.8333, 0.2459], ["H", 0.6667, 0.6667, 0.2459], ["H", 0.6667, 0.1667, 0.2459], ["H", 0.8333, 0.5, 0.2459], ["H", 0.0, 0.8333, 0.2459], ["H", 1.0, 0.3333, 0.2459], ["Zr", 0.32, 0.9877, 0.9377], ["Zr", 0.9634, 0.3506, 0.7441], ["O", 0.7036, 0.5959, 0.6496], ["O", 0.358, 0.3198, 0.6598], ["Zr", 0.5126, 0.6274, 0.9407], ["O", 0.3372, 0.1963, 0.6099], ["O", 0.439, 0.6464, 0.6695], ["O", 0.1774, 0.3893, 0.96], ["Sr", 0.1383, 0.8826, 0.8751], ["Zr", 0.1819, 0.1692, 0.6416], ["Zr", 0.1158, 0.2945, 0.8016], ["O", 0.2971, 0.0652, 0.774], ["Zr", 0.8841, 0.4857, 0.695], ["Sr", 0.5922, 0.1062, 0.749], ["Sr", 0.9001, 0.9919, 0.7121], ["O", 0.8451, 0.1335, 0.7446], ["O", 0.959, 0.4713, 0.7723], ["O", 0.1558, 0.9919, 0.9182], ["Zr", 0.513, 0.8751, 0.6266], ["O", 0.7676, 0.3614, 0.6631], ["O", 0.3042, 0.3091, 0.8012], ["O", 0.3785, 0.6745, 0.8514], ["O", 0.0381, 0.0734, 0.7919], ["O", 0.6906, 0.6496, 0.8637], ["Sr", 0.4662, 0.52, 0.6307], ["O", 0.8868, 0.7548, 0.9049], ["O", 0.8613, 0.8801, 0.7575], ["O", 0.8706, 0.0384, 0.905], ["O", 0.9949, 0.102, 0.6621], ["O", 0.4535, 0.1761, 0.9111], ["Zr", 0.876, 0.3796, 0.9417], ["O", 0.635, 0.8523, 0.8583], ["Sr", 0.8781, 0.7583, 0.8198], ["O", 0.043, 0.0012, 0.6106], ["O", 0.0362, 0.432, 0.9145], ["O", 0.1209, 0.0043, 0.7268], ["O", 0.0089, 0.6302, 0.6608], ["O", 0.9767, 0.994, 0.9619], ["O", 0.3523, 0.124, 0.85], ["Sr", 0.5898, 0.7266, 0.7582], ["O", 0.8924, 0.1975, 0.8025], ["Zr", 0.3927, 0.0853, 0.8098], ["Sr", 0.0797, 0.1917, 0.9302], ["Sr", 0.1418, 0.5313, 0.8678], ["O", 0.6179, 0.7594, 0.9095], ["O", 0.1405, 0.3574, 0.7623], ["O", 0.5438, 0.4995, 0.7433], ["Zr", 0.5281, 0.8298, 0.8196], ["O", 0.6486, 0.3756, 0.8609], ["O", 0.6943, 0.3417, 0.965], ["Zr", 0.205, 0.592, 0.9364], ["Zr", 0.8212, 0.0166, 0.7831], ["O", 0.0458, 0.4598, 0.7078], ["O", 0.3792, 0.8993, 0.8163], ["Sr", 0.5986, 0.5698, 0.6958], ["O", 0.4491, 0.9952, 0.6084], ["O", 0.7168, 0.8368, 0.8071], ["O", 0.7347, 0.533, 0.8033], ["Sr", 0.6774, 0.9822, 0.9352], ["Zr", 0.5104, 0.8363, 0.6884], ["Sr", 0.7997, 0.5596, 0.7573], ["Zr", 0.0788, 0.9513, 0.7662], ["O", 0.6477, 0.808, 0.7101], ["O", 0.1066, 0.4449, 0.8233], ["O", 0.4356, 0.9235, 0.7143], ["O", 0.36, 0.8344, 0.6563], ["O", 0.6216, 0.778, 0.6098], ["O", 0.9732, 0.4722, 0.6133], ["Zr", 0.4597, 0.2874, 0.8749], ["Zr", 0.8095, 0.8795, 0.8801], ["O", 0.5769, 0.203, 0.7967], ["O", 0.8498, 0.6737, 0.9633], ["O", 0.9041, 0.7002, 0.6079], ["O", 0.3694, 0.6689, 0.9626], ["O", 0.3688, 0.1778, 0.9609], ["O", 0.8484, 0.6295, 0.7086], ["Sr", 0.516, 0.4995, 0.8162], ["O", 0.4278, 0.6643, 0.7966], ["O", 0.7827, 0.3496, 0.7274], ["O", 0.2459, 0.7803, 0.9188], ["O", 0.0472, 0.7757, 0.7825], ["Sr", 0.1876, 0.6522, 0.7932], ["O", 0.7547, 0.4132, 0.9152], ["Zr", 0.7875, 0.5578, 0.8837], ["O", 0.9687, 0.9254, 0.8568], ["Sr", 0.1921, 0.5639, 0.6509], ["O", 0.1597, 0.8665, 0.9642], ["O", 0.8464, 0.1994, 0.9591], ["O", 0.7385, 0.0709, 0.6071], ["Sr", 0.3302, 0.2968, 0.7528], ["O", 0.4039, 0.4261, 0.8631], ["Sr", 0.4949, 0.2001, 0.6436], ["Zr", 0.5485, 0.3402, 0.9396], ["O", 0.5151, 0.4779, 0.9646], ["O", 0.6491, 0.7934, 0.9632], ["Sr", 0.2102, 0.8899, 0.6972], ["O", 0.6479, 0.9639, 0.6594], ["O", 0.0247, 0.5382, 0.963], ["O", 0.3386, 0.684, 0.6111], ["O", 0.4815, 0.9933, 0.96], ["Sr", 0.1726, 0.852, 0.6257], ["Zr", 0.4949, 0.6367, 0.8765], ["Sr", 0.8683, 0.2126, 0.6432], ["O", 0.2259, 0.0224, 0.6575], ["Sr", 0.8071, 0.3688, 0.8163], ["O", 0.3444, 0.5738, 0.9105], ["Sr", 0.8319, 0.8576, 0.6375], ["Zr", 0.8283, 0.5275, 0.6336], ["O", 0.9594, 0.6121, 0.8624], ["Zr", 0.9803, 0.8384, 0.9424], ["O", 0.5423, 0.4716, 0.9113], ["O", 0.168, 0.3324, 0.6159], ["O", 0.6655, 0.376, 0.6097], ["O", 0.61, 0.9534, 0.7807]]}, "structure_after_r2scan": {"lattice_angstrom": [[9.567, 5.524, 0.0], [-9.567, 5.524, 0.0], [0.0, 0.0, 48.991]], "sites_fractional": [["Ga", 0.9909, 0.4897, 0.5757], ["Ga", 0.1653, 0.8317, 0.5616], ["Ga", 0.0041, 0.9998, 0.5744], ["Ga", 0.1579, 0.3241, 0.5788], ["Ga", 0.3314, 0.6653, 0.5733], ["Ga", 0.3272, 0.1688, 0.5741], ["Ga", 0.5003, 0.4988, 0.5639], ["Ga", 0.6626, 0.8285, 0.5739], ["Ga", 0.4956, 0.0037, 0.5724], ["Ga", 0.6653, 0.3351, 0.5734], ["Ga", 0.8402, 0.6656, 0.5731], ["Ga", 0.8151, 0.1476, 0.5754], ["N", 0.1617, 0.6599, 0.5598], ["N", 0.3302, 0.0037, 0.5584], ["N", 0.1633, 0.1687, 0.56], ["N", 0.3282, 0.4954, 0.5611], ["N", 0.4977, 0.8343, 0.56], ["N", 0.4972, 0.3299, 0.5586], ["N", 0.671, 0.6655, 0.5594], ["N", 0.8321, 0.9911, 0.5604], ["N", 0.6615, 0.1674, 0.5596], ["N", 0.8332, 0.4981, 0.5593], ["N", 0.9986, 0.8334, 0.558], ["N", 0.9914, 0.3222, 0.5627], ["Ga", 0.1652, 0.6618, 0.5191], ["Ga", 0.3363, 0.004, 0.5186], ["Ga", 0.1658, 0.1676, 0.5207], ["Ga", 0.3291, 0.498, 0.5199], ["Ga", 0.5005, 0.8341, 0.5203], ["Ga", 0.5002, 0.3305, 0.519], ["Ga", 0.6699, 0.6694, 0.5192], ["Ga", 0.8337, 0.9996, 0.5207], ["Ga", 0.6674, 0.1675, 0.5202], ["Ga", 0.8337, 0.4995, 0.5202], ["Ga", 0.9966, 0.8342, 0.5185], ["Ga", 0.9985, 0.3304, 0.5219], ["N", 0.0, 0.5, 0.5066], ["N", 0.1667, 0.8333, 0.5066], ["N", 0.0, 0.0, 0.5066], ["N", 0.1667, 0.3333, 0.5066], ["N", 0.3333, 0.6667, 0.5066], ["N", 0.3333, 0.1667, 0.5066], ["N", 0.5, 0.5, 0.5066], ["N", 0.6667, 0.8333, 0.5066], ["N", 0.5, 0.0, 0.5066], ["N", 0.6667, 0.3333, 0.5066], ["N", 0.8333, 0.6667, 0.5066], ["N", 0.8333, 0.1667, 0.5066], ["Ga", 0.0, 0.5, 0.4667], ["Ga", 0.1667, 0.8333, 0.4667], ["Ga", 0.0, 0.0, 0.4667], ["Ga", 0.1667, 0.3333, 0.4667], ["Ga", 0.3333, 0.6667, 0.4667], ["Ga", 0.3333, 0.1667, 0.4667], ["Ga", 0.5, 0.5, 0.4667], ["Ga", 0.6667, 0.8333, 0.4667], ["Ga", 0.5, 0.0, 0.4667], ["Ga", 0.6667, 0.3333, 0.4667], ["Ga", 0.8333, 0.6667, 0.4667], ["Ga", 0.8333, 0.1667, 0.4667], ["N", 0.1667, 0.6667, 0.4536], ["N", 0.3333, 1.0, 0.4536], ["N", 0.1667, 0.1667, 0.4536], ["N", 0.3333, 0.5, 0.4536], ["N", 0.5, 0.8333, 0.4536], ["N", 0.5, 0.3333, 0.4536], ["N", 0.6667, 0.6667, 0.4536], ["N", 0.8333, 1.0, 0.4536], ["N", 0.6667, 0.1667, 0.4536], ["N", 0.8333, 0.5, 0.4536], ["N", 0.0, 0.8333, 0.4536], ["N", 1.0, 0.3333, 0.4536], ["Ga", 0.1667, 0.6667, 0.4137], ["Ga", 0.3333, 1.0, 0.4137], ["Ga", 0.1667, 0.1667, 0.4137], ["Ga", 0.3333, 0.5, 0.4137], ["Ga", 0.5, 0.8333, 0.4137], ["Ga", 0.5, 0.3333, 0.4137], ["Ga", 0.6667, 0.6667, 0.4137], ["Ga", 0.8333, 1.0, 0.4137], ["Ga", 0.6667, 0.1667, 0.4137], ["Ga", 0.8333, 0.5, 0.4137], ["Ga", 0.0, 0.8333, 0.4137], ["Ga", 1.0, 0.3333, 0.4137], ["N", 0.0, 0.5, 0.4006], ["N", 0.1667, 0.8333, 0.4006], ["N", 0.0, 0.0, 0.4006], ["N", 0.1667, 0.3333, 0.4006], ["N", 0.3333, 0.6667, 0.4006], ["N", 0.3333, 0.1667, 0.4006], ["N", 0.5, 0.5, 0.4006], ["N", 0.6667, 0.8333, 0.4006], ["N", 0.5, 0.0, 0.4006], ["N", 0.6667, 0.3333, 0.4006], ["N", 0.8333, 0.6667, 0.4006], ["N", 0.8333, 0.1667, 0.4006], ["Ga", 0.0, 0.5, 0.3607], ["Ga", 0.1667, 0.8333, 0.3607], ["Ga", 0.0, 0.0, 0.3607], ["Ga", 0.1667, 0.3333, 0.3607], ["Ga", 0.3333, 0.6667, 0.3607], ["Ga", 0.3333, 0.1667, 0.3607], ["Ga", 0.5, 0.5, 0.3607], ["Ga", 0.6667, 0.8333, 0.3607], ["Ga", 0.5, 0.0, 0.3607], ["Ga", 0.6667, 0.3333, 0.3607], ["Ga", 0.8333, 0.6667, 0.3607], ["Ga", 0.8333, 0.1667, 0.3607], ["N", 0.1667, 0.6667, 0.3476], ["N", 0.3333, 1.0, 0.3476], ["N", 0.1667, 0.1667, 0.3476], ["N", 0.3333, 0.5, 0.3476], ["N", 0.5, 0.8333, 0.3476], ["N", 0.5, 0.3333, 0.3476], ["N", 0.6667, 0.6667, 0.3476], ["N", 0.8333, 1.0, 0.3476], ["N", 0.6667, 0.1667, 0.3476], ["N", 0.8333, 0.5, 0.3476], ["N", 0.0, 0.8333, 0.3476], ["N", 1.0, 0.3333, 0.3476], ["H", 0.3333, 1.0, 0.3268], ["H", 0.1667, 0.1667, 0.3268], ["H", 0.3333, 0.5, 0.3268], ["H", 0.5, 0.8333, 0.3268], ["H", 0.6667, 0.6667, 0.3268], ["H", 0.6667, 0.1667, 0.3268], ["H", 0.8333, 0.5, 0.3268], ["H", 0.0, 0.8333, 0.3268], ["H", 1.0, 0.3333, 0.3268], ["Ga", 0.0059, 0.5067, 0.0014], ["Ga", 0.1656, 0.8375, 0.0013], ["Ga", 0.9989, 0.0017, 0.9994], ["Ga", 0.1709, 0.3432, 0.9963], ["Ga", 0.3418, 0.6691, 0.0005], ["Ga", 0.3365, 0.1682, 0.9988], ["Ga", 0.5032, 0.4962, 0.0026], ["Ga", 0.6665, 0.8283, 1.0], ["Ga", 0.4983, 0.9994, 0.9981], ["Ga", 0.6708, 0.3333, 0.003], ["Ga", 0.8344, 0.666, 0.0004], ["Ga", 0.8355, 0.17, 0.9984], ["N", 0.1742, 0.6726, 0.0127], ["N", 0.3351, 0.0022, 0.013], ["N", 0.1688, 0.1718, 0.0107], ["N", 0.3368, 0.5008, 0.0134], ["N", 0.5037, 0.837, 0.0129], ["N", 0.5017, 0.3297, 0.0143], ["N", 0.6688, 0.6651, 0.0141], ["N", 0.8318, 0.0016, 0.012], ["N", 0.667, 0.1627, 0.0127], ["N", 0.838, 0.5024, 0.0141], ["N", 0.9991, 0.8362, 0.0139], ["N", 0.0017, 0.3357, 0.0124], ["Ga", 0.1681, 0.6679, 0.0529], ["Ga", 0.3344, 0.0009, 0.0526], ["Ga", 0.1672, 0.168, 0.0516], ["Ga", 0.3328, 0.4994, 0.0529], ["Ga", 0.5007, 0.8344, 0.0526], ["Ga", 0.4995, 0.3322, 0.0536], ["Ga", 0.6674, 0.6669, 0.0533], ["Ga", 0.833, 0.0005, 0.0523], ["Ga", 0.6666, 0.1648, 0.0526], ["Ga", 0.8342, 0.501, 0.0535], ["Ga", 0.9996, 0.834, 0.0531], ["Ga", 0.0004, 0.333, 0.0523], ["N", 0.0, 0.5, 0.0661], ["N", 0.1667, 0.8333, 0.0661], ["N", 0.0, 0.0, 0.0661], ["N", 0.1667, 0.3333, 0.0661], ["N", 0.3333, 0.6667, 0.0661], ["N", 0.3333, 0.1667, 0.0661], ["N", 0.5, 0.5, 0.0661], ["N", 0.6667, 0.8333, 0.0661], ["N", 0.5, 0.0, 0.0661], ["N", 0.6667, 0.3333, 0.0661], ["N", 0.8333, 0.6667, 0.0661], ["N", 0.8333, 0.1667, 0.0661], ["Ga", 0.0, 0.5, 0.106], ["Ga", 0.1667, 0.8333, 0.106], ["Ga", 0.0, 0.0, 0.106], ["Ga", 0.1667, 0.3333, 0.106], ["Ga", 0.3333, 0.6667, 0.106], ["Ga", 0.3333, 0.1667, 0.106], ["Ga", 0.5, 0.5, 0.106], ["Ga", 0.6667, 0.8333, 0.106], ["Ga", 0.5, 0.0, 0.106], ["Ga", 0.6667, 0.3333, 0.106], ["Ga", 0.8333, 0.6667, 0.106], ["Ga", 0.8333, 0.1667, 0.106], ["N", 0.1667, 0.6667, 0.1191], ["N", 0.3333, 1.0, 0.1191], ["N", 0.1667, 0.1667, 0.1191], ["N", 0.3333, 0.5, 0.1191], ["N", 0.5, 0.8333, 0.1191], ["N", 0.5, 0.3333, 0.1191], ["N", 0.6667, 0.6667, 0.1191], ["N", 0.8333, 1.0, 0.1191], ["N", 0.6667, 0.1667, 0.1191], ["N", 0.8333, 0.5, 0.1191], ["N", 0.0, 0.8333, 0.1191], ["N", 1.0, 0.3333, 0.1191], ["Ga", 0.1667, 0.6667, 0.159], ["Ga", 0.3333, 1.0, 0.159], ["Ga", 0.1667, 0.1667, 0.159], ["Ga", 0.3333, 0.5, 0.159], ["Ga", 0.5, 0.8333, 0.159], ["Ga", 0.5, 0.3333, 0.159], ["Ga", 0.6667, 0.6667, 0.159], ["Ga", 0.8333, 1.0, 0.159], ["Ga", 0.6667, 0.1667, 0.159], ["Ga", 0.8333, 0.5, 0.159], ["Ga", 0.0, 0.8333, 0.159], ["Ga", 1.0, 0.3333, 0.159], ["N", 0.0, 0.5, 0.1721], ["N", 0.1667, 0.8333, 0.1721], ["N", 0.0, 0.0, 0.1721], ["N", 0.1667, 0.3333, 0.1721], ["N", 0.3333, 0.6667, 0.1721], ["N", 0.3333, 0.1667, 0.1721], ["N", 0.5, 0.5, 0.1721], ["N", 0.6667, 0.8333, 0.1721], ["N", 0.5, 0.0, 0.1721], ["N", 0.6667, 0.3333, 0.1721], ["N", 0.8333, 0.6667, 0.1721], ["N", 0.8333, 0.1667, 0.1721], ["Ga", 0.0, 0.5, 0.2121], ["Ga", 0.1667, 0.8333, 0.2121], ["Ga", 0.0, 0.0, 0.2121], ["Ga", 0.1667, 0.3333, 0.2121], ["Ga", 0.3333, 0.6667, 0.2121], ["Ga", 0.3333, 0.1667, 0.2121], ["Ga", 0.5, 0.5, 0.2121], ["Ga", 0.6667, 0.8333, 0.2121], ["Ga", 0.5, 0.0, 0.2121], ["Ga", 0.6667, 0.3333, 0.2121], ["Ga", 0.8333, 0.6667, 0.2121], ["Ga", 0.8333, 0.1667, 0.2121], ["N", 0.1667, 0.6667, 0.2251], ["N", 0.3333, 1.0, 0.2251], ["N", 0.1667, 0.1667, 0.2251], ["N", 0.3333, 0.5, 0.2251], ["N", 0.5, 0.8333, 0.2251], ["N", 0.5, 0.3333, 0.2251], ["N", 0.6667, 0.6667, 0.2251], ["N", 0.8333, 1.0, 0.2251], ["N", 0.6667, 0.1667, 0.2251], ["N", 0.8333, 0.5, 0.2251], ["N", 0.0, 0.8333, 0.2251], ["N", 1.0, 0.3333, 0.2251], ["H", 0.3333, 1.0, 0.2459], ["H", 0.1667, 0.1667, 0.2459], ["H", 0.3333, 0.5, 0.2459], ["H", 0.5, 0.8333, 0.2459], ["H", 0.6667, 0.6667, 0.2459], ["H", 0.6667, 0.1667, 0.2459], ["H", 0.8333, 0.5, 0.2459], ["H", 0.0, 0.8333, 0.2459], ["H", 1.0, 0.3333, 0.2459], ["Zr", 0.3143, 0.9785, 0.9375], ["Zr", 0.923, 0.296, 0.7449], ["O", 0.687, 0.5718, 0.6502], ["O", 0.3455, 0.2913, 0.6612], ["Zr", 0.509, 0.6207, 0.9408], ["O", 0.3333, 0.1943, 0.6101], ["O", 0.403, 0.6018, 0.6694], ["O", 0.1722, 0.3785, 0.96], ["Sr", 0.1205, 0.8627, 0.8743], ["Zr", 0.1676, 0.1431, 0.6423], ["Zr", 0.075, 0.2375, 0.8029], ["O", 0.2551, 0.0104, 0.7735], ["Zr", 0.8531, 0.4425, 0.6966], ["Sr", 0.5519, 0.0548, 0.7498], ["Sr", 0.863, 0.9384, 0.7128], ["O", 0.8061, 0.0798, 0.7455], ["O", 0.9095, 0.4093, 0.7734], ["O", 0.1506, 0.9831, 0.9175], ["Zr", 0.4995, 0.8558, 0.6264], ["O", 0.7484, 0.3324, 0.6623], ["O", 0.2649, 0.2501, 0.8027], ["O", 0.3606, 0.6306, 0.8506], ["O", 0.0009, 0.0169, 0.7912], ["O", 0.6792, 0.6285, 0.8643], ["Sr", 0.4469, 0.4871, 0.6307], ["O", 0.8798, 0.7419, 0.9046], ["O", 0.8213, 0.8268, 0.7572], ["O", 0.8633, 0.0214, 0.904], ["O", 0.982, 0.0765, 0.6628], ["O", 0.4497, 0.1647, 0.9121], ["Zr", 0.8703, 0.3708, 0.9422], ["O", 0.6139, 0.8259, 0.8579], ["Sr", 0.8421, 0.7098, 0.8203], ["O", 0.0322, 0.9915, 0.6107], ["O", 0.0286, 0.4205, 0.9146], ["O", 0.0819, 0.9483, 0.7259], ["O", 0.9888, 0.6032, 0.6633], ["O", 0.9742, 0.992, 0.9617], ["O", 0.3372, 0.0929, 0.8508], ["Sr", 0.5452, 0.6797, 0.7572], ["O", 0.8551, 0.1368, 0.8057], ["Zr", 0.3532, 0.0431, 0.8096], ["Sr", 0.0752, 0.1852, 0.9289], ["Sr", 0.1214, 0.4997, 0.8664], ["O", 0.6106, 0.7473, 0.9092], ["O", 0.0976, 0.3016, 0.7637], ["O", 0.5007, 0.4505, 0.7442], ["Zr", 0.4905, 0.7867, 0.8191], ["O", 0.6421, 0.3493, 0.8629], ["O", 0.691, 0.3384, 0.9657], ["Zr", 0.2, 0.5823, 0.936], ["Zr", 0.7839, 0.962, 0.7836], ["O", 0.0118, 0.4147, 0.7101], ["O", 0.3416, 0.8585, 0.8177], ["Sr", 0.5585, 0.5161, 0.6962], ["O", 0.4411, 0.9822, 0.6087], ["O", 0.6721, 0.7774, 0.8062], ["O", 0.6914, 0.4825, 0.805], ["Sr", 0.6705, 0.9746, 0.9338], ["Zr", 0.4799, 0.7904, 0.6879], ["Sr", 0.7532, 0.5041, 0.7589], ["Zr", 0.0378, 0.8939, 0.7653], ["O", 0.6139, 0.7578, 0.7091], ["O", 0.0757, 0.3949, 0.8235], ["O", 0.3981, 0.8622, 0.7152], ["O", 0.3468, 0.811, 0.6559], ["O", 0.6117, 0.7643, 0.6094], ["O", 0.982, 0.4918, 0.6126], ["Zr", 0.4491, 0.2578, 0.8746], ["Zr", 0.7935, 0.8602, 0.8789], ["O", 0.5365, 0.1564, 0.796], ["O", 0.8489, 0.6728, 0.9635], ["O", 0.8866, 0.6875, 0.6093], ["O", 0.3624, 0.6602, 0.9627], ["O", 0.3653, 0.1732, 0.9612], ["O", 0.8057, 0.5759, 0.7104], ["Sr", 0.4713, 0.4604, 0.8148], ["O", 0.3833, 0.6241, 0.7951], ["O", 0.7431, 0.294, 0.7261], ["O", 0.2428, 0.773, 0.9201], ["O", 0.0031, 0.7174, 0.7816], ["Sr", 0.1441, 0.5978, 0.7921], ["O", 0.7467, 0.402, 0.9163], ["Zr", 0.7774, 0.5399, 0.8843], ["O", 0.9473, 0.8984, 0.8547], ["Sr", 0.1688, 0.529, 0.6483], ["O", 0.1531, 0.8637, 0.9642], ["O", 0.8386, 0.1904, 0.9595], ["O", 0.7318, 0.0617, 0.6078], ["Sr", 0.2871, 0.2423, 0.7536], ["O", 0.3962, 0.3986, 0.864], ["Sr", 0.4831, 0.1798, 0.6432], ["Zr", 0.5441, 0.3342, 0.9399], ["O", 0.5136, 0.4738, 0.9652], ["O", 0.6438, 0.7904, 0.9632], ["Sr", 0.1801, 0.8456, 0.6962], ["O", 0.63, 0.9277, 0.6601], ["O", 0.0212, 0.5304, 0.9631], ["O", 0.3266, 0.6714, 0.6104], ["O", 0.4763, 0.987, 0.9603], ["Sr", 0.1571, 0.8159, 0.6258], ["Zr", 0.4852, 0.6114, 0.8769], ["Sr", 0.8329, 0.1657, 0.6492], ["O", 0.2067, 0.9927, 0.6563], ["Sr", 0.7623, 0.3148, 0.8175], ["O", 0.3382, 0.5601, 0.9111], ["Sr", 0.8183, 0.8344, 0.6379], ["Zr", 0.8167, 0.5101, 0.635], ["O", 0.9481, 0.5935, 0.8629], ["Zr", 0.9736, 0.8352, 0.9414], ["O", 0.5389, 0.4672, 0.9123], ["O", 0.1661, 0.3262, 0.6165], ["O", 0.6609, 0.36, 0.6099], ["O", 0.5759, 0.9111, 0.782]]}, "definitions": "The barrier for holes is the channel's valence edge less the insulator's, and that for electrons is the insulator's conduction edge less the channel's. By our own rule, the glass's valence edge passes over one filled level for every 20 anions, which in oxides usually puts it 0.2 to 0.7 eV under the highest, and with nitrogen can put it further. Its conduction edge passes over up to as many empty levels that are spread over fewer than ten atoms.", "run_times": ["r²SCAN and HSE06 on the channel's crystal (4 atoms): 11 s on 16 vCPUs (Intel Xeon).", "melt, quench and vibrations of the glass with PET-MAD, 6 runs (100 atoms): 1,918 to 2,003 s each on 4 vCPUs (AMD EPYC).", "r²SCAN relaxation of the glass in the DFT code, 6 runs (100 atoms): 253 to 902 s each on 16 vCPUs (AMD EPYC, Intel Xeon).", "levels of the glass in the DFT code, once with HSE06 and twice with dielectric-dependent PBE0, 6 runs (100 atoms): 263 to 706 s each on 16 vCPUs (AMD EPYC, Intel Xeon).", "melt and quench of the insulator on the channel with PET-MAD, 10 runs (282 atoms): 787 to 1,663 s each on 16 vCPUs (AMD EPYC, Intel Xeon).", "r²SCAN relaxation of the stack in the DFT code, 10 runs (372 atoms): 418 to 1,068 s each on 16 vCPUs (AMD EPYC, Intel Xeon)."]}